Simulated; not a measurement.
{"formula": "Ca3MgSn12", "space_group": "P4/mmm", "property": "plasma frequency and Fermi velocity", "method": {"name": "r²SCAN", "program": "The DFT code and BoltzTraP2 26.3.1", "known_error": "In our tests on 28 metals, its plasma frequencies missed the measured ones by 13% in the median and were mostly too high, most of all in the magnets Fe and FeSn, at 1.7 and 2.6 times the measured."}, "notes": ["BoltzTraP2 interpolated the bands from 15960 irreducible k-points. The sums over the Fermi surface are at 300 K, without spin–orbit coupling. The plasma frequency is Drude's, unscreened. All electrons are taken to have one mean free path λ, which isn't calculated. Correlations that make electrons heavier are left out.", "The remaining notes are on the crystal's structure and ground state.", "r²SCAN puts grey tin, the reference for Sn, about 0.1 eV per atom too far below white tin, the metal (against the real difference in Mehl et al., arXiv:2010.07168). So a metal's formation energy can be about 0.1 eV too high for each Sn atom, as our fit to measured intermetallics also finds, with a wide scatter. That changes its energy above the hull only where elemental Sn is a competing phase."], "values": {"plasma_frequency_eV": 4.73, "rms_fermi_velocity_1e5_m_per_s": 8.38, "resistivity_times_mean_free_path_1e-16_ohm_m2": 20.6, "lowest_plasma_frequency_eV": 4.7, "highest_plasma_frequency_eV": 4.79, "resistivity_times_mean_free_path_along_best_axis_1e-16_ohm_m2": 20.3, "resistivity_times_mean_free_path_along_worst_axis_1e-16_ohm_m2": 21.2}, "structure": {"cell": {"a": 4.728, "c": 18.857}, "sites": [["Ca", "1a", 0, 0, 0], ["Ca", "2g", 0, 0, 0.2507], ["Mg", "1b", 0, 0, 0.5], ["Sn", "1c", 0.5, 0.5, 0], ["Sn", "1d", 0.5, 0.5, 0.5], ["Sn", "2h", 0.5, 0.5, 0.2527], ["Sn", "4i", 0, 0.5, 0.126], ["Sn", "4i", 0, 0.5, 0.3806]], "relaxed_in": "r²SCAN", "starting_structure": "a calculated one from the Alexandria database"}, "ground_state": {"method": "r²SCAN", "program": "dft", "energy_above_hull_meV_per_atom": 92, "magnetic_order": "none"}, "notes_on_the_results": {"notes": ["The plasma frequency is 4.70 eV in the ab plane and 4.79 along c, with a root mean square of 4.73. On their own k-mesh, these sums have 0.32 states per eV and atom at the Fermi level.", "The resistivity times λ is 20.3 × 10⁻¹⁶ Ω m² in the ab plane and 21.2 along c, with a harmonic mean of 20.6."]}, "run_times": {"this_property": ["r²SCAN single point with band energies, 28 runs (16 atoms, 144 k-points): from 15 s (bands at 30 k-points) to 6.6 min (bands at 1,596 k-points) on 16 vCPUs, summing to 50 min.", "BoltzTraP2, band interpolation and Boltzmann transport, 6 runs (16 atoms, 9 bands): from 5 s (30 irreducible k-points) to 43 s (2,240 irreducible k-points) on 4 vCPUs (Intel Xeon), summing to 92 s.", "BoltzTraP2, band interpolation and Boltzmann transport, 2 runs (16 atoms, 9 bands): 2.8 min (5,894 irreducible k-points) and 23 min (15,960 irreducible k-points) on 32 vCPUs (Intel Xeon).", "Together these used 27 vCPU-hours."]}}